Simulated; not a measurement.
{"formula": "RbBaMoF6", "space_group": "P-31c", "property": "effective masses", "method": {"name": "r²SCAN+U without spin–orbit coupling or phonons, as the bare bands' conductivity masses, averaged over each edge's carriers at 300 K", "program": "The DFT code and BoltzTraP2 26.3.1"}, "notes": ["A carrier's mass is the harmonic mean over directions.", "The distance to the next band is the least at one k-point, among the states within 0.1 eV of the edge.", "A density-of-states mass is that of one band with both spins which would hold as many carriers.", "The moments are held in their order, which a real crystal may have lost at 300 K. Another order, even of nearly the same energy, can halve or double a heavy mass.", "Values are capped at 50 mₑ. A heavier mass is only rough, and the interpolation's noise can make it far too light.", "These masses can depend strongly on the U, and with the same U two codes differed by a quarter in one of our tests. Real carriers in such a crystal may hop as small polarons, which are left out.", "The remaining notes are on the crystal's structure and ground state.", "The gap in r²SCAN+U may be too narrow, but a U on Mo or W can also open a gap in a crystal that is really a metal.", "r²SCAN+U can choose the wrong magnetic order, or give one to a crystal that really has none."], "caution": "Some of these results are doubtful; see the notes after them.", "structure": {"cell": {"a": 6.604, "c": 9.067}, "sites": [["Rb", "2b", 0, 0, 0], ["Ba", "2c", "1/3", "2/3", 0.25], ["Mo", "2d", "2/3", "1/3", 0.25], ["F", "12i", 0.0608, 0.4011, 0.6328]], "relaxed_in": "r²SCAN+U (U = 2.7 eV on Mo)", "starting_structure": "a calculated one from the Alexandria database"}, "values": {"electron_mass_mₑ": 0.56, "electron_masses_by_direction_mₑ": {"in the ab plane": 0.59, "along c": 0.51}, "electron_density_of_states_mass_mₑ": 0.36, "effective_density_of_conduction_states_at_300_K_per_cm3": 5.4e+18, "conduction_bottom_at": "Γ", "distance_to_the_next_conduction_band_of_its_spin_eV": 0.56, "distance_to_the_conduction_bottom_of_the_other_spin_eV": 0.09, "hole_mass_mₑ": 40, "hole_masses_by_direction_mₑ": {"in the ab plane": 34, "along c": "over 50"}, "hole_density_of_states_mass_mₑ": 15, "effective_density_of_valence_states_at_300_K_per_cm3": 1.5e+21, "valence_top_at": "Γ", "distance_to_the_next_valence_band_of_its_spin_eV": 0.0, "distance_to_the_valence_top_of_the_other_spin_eV": "over 3"}, "ground_state": {"method": "r²SCAN+U", "program": "dft", "energy_above_hull_meV_per_atom": 58, "magnetic_order": "ferromagnetic", "kind_of_order_is_decided_in_this_method": false}, "notes_on_the_results": {"notes": ["Holes, whose edge lies at Γ: 33.6 mₑ in the ab plane and 68 along c, with a harmonic mean of 40.3. Their density-of-states mass, that of one band with both spins which would hold as many carriers as all their valleys do, is 15.4 mₑ. Two bands of one spin meet at the edge, to within 5 meV. The other spin's edge lies about 3.02 eV lower.", "HSE06 puts a band edge in another valley, so the masses may differ from these.", "The remaining notes are on the crystal's structure and ground state.", "The magnetic order is undecided, since the lowest states are too close to rank with confidence.", "The gap depends on the order: in r²SCAN+U and on the same k-points, another state, with opposed spins and no net moment, has a gap that is 0.08 eV wider."], "on_the_method": {"known_error": "We have no test on magnets or on bands as narrow as its holes', whose masses depend strongly on the functional and the U, and whose real carriers often hop as small polarons."}}, "run_times": {"this_property": ["r²SCAN+U single point with band energies, 5 runs (18 atoms, 144 k-points, spin-polarised): from 17 s (bands at 32 k-points) to 77 s (bands at 320 k-points) on 16 vCPUs (Intel Xeon), summing to 4.0 min.", "BoltzTraP2, band interpolation and Boltzmann transport (18 atoms, 8 bands, 122 irreducible k-points): 4 s on 4 vCPUs (AMD EPYC).", "Together these used 64 vCPU-minutes."]}}